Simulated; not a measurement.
{"formula": "Mg3NiO4", "space_group": "Cmmm", "property": "band gap and magnetic moments under pressure", "method": {"name": "r²SCAN+U (U = 2.4 eV on Ni), from cells of slightly less and more volume with the shape and atoms relaxed, at 0 K", "program": "dft", "known_error": "In our tests of r²SCAN on nine mostly stiff crystals without moments, the gap's dE/d ln V was on average 1.0 eV from the measured one and its dE/dP 7 meV per GPa, though a soft crystal's error per GPa can be many times that, and those tests say nothing of a magnet's slopes."}, "notes": ["The remaining notes are on the crystal's structure and ground state.", "In our tests on oxides of divalent Mn or Ni, the gap in r²SCAN with a U was mostly too narrow, by up to 1.8 eV.", "r²SCAN+U can choose the wrong magnetic order, or give one to a crystal that really has none."], "structure": {"cell": {"a": 5.927, "b": 8.39, "c": 2.973}, "sites": [["Mg", "2a", 0, 0, 0], ["Mg", "4f", 0.25, 0.25, 0.5], ["Ni", "2b", 0.5, 0, 0], ["O", "4h", 0.2478, 0, 0.5], ["O", "4i", 0, 0.2484, 0]], "relaxed_in": "r²SCAN+U (U = 2.4 eV on Ni)", "starting_structure": "a calculated one from the Open Quantum Materials Database"}, "values": {"gap_slope_with_pressure_meV_per_GPa": 6.8, "gap_slope_with_log_volume_eV": -1.21, "least_direct_gap_slope_with_log_volume_eV": -1.24, "log_moment_slope_with_log_volume": -0.01, "hydrostatic_bulk_modulus_GPa": 178}, "ground_state": {"method": "r²SCAN+U", "program": "dft", "energy_above_hull_meV_per_atom": 8, "band_gap_eV": 4.02, "magnetic_order": "antiferromagnetic"}, "notes_on_the_results": {"notes": ["With 2% less and more volume (steps of 0.02 in ln V), and the shape and atoms relaxed, in the same magnetic order, the pressure changes by +3.70 and −3.40 GPa, which is a bulk modulus of 178 GPa. Each 1% of volume changes a by 0.34%, b by 0.33% and c by 0.33%.", "The r²SCAN+U gap changes by +23 meV when squeezed and by −25 meV when stretched, so dE/d ln V is −1.21 eV and dE/dP is 6.8 meV per GPa.", "The least direct gap changes by +24 meV when squeezed and by −26 meV when stretched, so its dE/d ln V is −1.24 eV and its dE/dP is 7.0 meV per GPa.", "The integral of the spin density's size, which is 0.26 μB per atom, changes by +0.01% when squeezed and by −0.02% when stretched, so d ln m/d ln V is −0.01.", "The remaining notes are on the crystal's structure and ground state.", "The crystal lies 8 meV per atom above another structure of this formula, one from the Materials Project in space group Pm-3m."]}, "run_times": {"this_property": ["r²SCAN+U relaxation in a fixed cell, 6 runs (16 atoms, 270 k-points, spin-polarised): from 11 s to 17 s (both of those: 3 steps) on 16 vCPUs (AMD EPYC), summing to 85 s.", "r²SCAN+U single point with band energies, 3 runs (16 atoms, 270 k-points, spin-polarised): from 11 s (bands at 58 k-points) to 16 s (bands at 56 k-points) on 16 vCPUs (AMD EPYC), summing to 43 s.", "Together these used 34 vCPU-minutes."]}}